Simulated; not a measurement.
{"formula": "TlCaMnCl6", "space_group": "P-3", "property": "magnetic ground state among collinear orders", "method": {"name": "r²SCAN+U+rVV10 (U = 1.7 eV on Mn)", "program": "dft", "known_error": "On oxides and halides with a U in our tests, it told rightly whether a magnet has a net moment or is an antiferromagnet in 158 of 184, missed measured ordered moments by 0.3 μB on average, and gave an order to 10 of 11 that really have none. Its competing phases and elements may have used any of our builds. Put on one zero, their energies agreed within 0.13 meV per atom in nine of ten, but about one magnetic run in fifty ended in another state."}, "notes": ["The moments are spins alone, and a site's is that within a sphere whose radius is about 0.4 of its atom's shortest bond.", "The values with spin–orbit coupling rest on a further run, with no atom moved and the spins started along c. All the others leave it out.", "In our tests on five chlorides and bromides, the gap in r²SCAN with a U was up to 1.5 eV too narrow."], "caution": "Some of these results are doubtful; see the notes after them.", "values": {"magnetic_order": "antiferromagnetic", "kind_of_order_is_decided_in_this_method": true, "net_moment_μB_per_formula_unit": 0.0, "site_moments_μB": {"Mn": [4.37, -4.37]}, "with_spin_orbit": {"sizes_of_spin_moments_μB": {"Mn": 4.37}}, "without_it_on_the_same_k_points": {"sizes_of_spin_moments_μB": {"Mn": 4.37}}, "list_of_orders_from_another_structure_or_filling": [{"order": "parallel spins", "energy_meV_per_magnetic_atom": 0}, {"order": "spins opposed in none of the Mn–Mn pairs at 6.73 Å and half at 7.19 Å", "energy_meV_per_magnetic_atom": 44}, {"order": "spins opposed in 2/3 of the Mn–Mn pairs at 6.73 Å and 2/3 at 7.19 Å", "energy_meV_per_magnetic_atom": 46}, {"order": "spins opposed in 2/3 of the Mn–Mn pairs at 6.73 Å and half at 7.19 Å", "energy_meV_per_magnetic_atom": 64}, {"order": "the ground state's order (spins opposed in none of the Mn–Mn pairs at 6.73 Å and all at 7.19 Å)", "energy_meV_per_magnetic_atom": 65}]}, "structure": {"cell": {"a": 6.766, "c": 12.338}, "sites": [["Tl", "1a", 0, 0, 0], ["Tl", "1b", 0, 0, 0.5], ["Ca", "2d", "1/3", "2/3", 0.2265], ["Mn", "2d", "1/3", "2/3", 0.7489], ["Cl", "6g", 0.0087, 0.3783, 0.6509], ["Cl", "6g", 0.0337, 0.6888, 0.8848]], "relaxed_in": "r²SCAN+U+rVV10 (U = 1.7 eV on Mn)", "starting_structure": "a calculated one from the Alexandria database"}, "ground_state": {"method": "r²SCAN+U+rVV10", "program": "dft", "energy_above_hull_meV_per_atom": 58}, "notes_on_the_results": {"notes": ["By their coarse meshes of k-points, the list's energies can be several meV off.", "The runs in the list of orders had another structure, spin state or filling of the orbitals than the ground state, so their energies don't measure the coupling of its spins.", "The crystal's relaxation began in space group P-31c with 18 atoms in the primitive cell, and didn't keep that symmetry.", "Spins are parallel out to 6.77 Å, and opposed in all of the Mn–Mn pairs at 7.28 Å and in all at 7.32 Å. The spins form alternating (001) layers, 6.2 Å apart. With its spins parallel, the net moment is 5.00 μB per formula unit, which counts the spin outside the spheres too.", "This is the lowest state found from 11 collinear starts. The list's distances and energies, per Mn, are from rougher runs with fewer k-points, on the structure to which parallel spins first relaxed. With the two compared states relaxed and with the full k-points, this state lies 7.9 meV per Mn below parallel spins. The list leaves out further states, from +79 up.", "This order ends lower than in the list, after a relaxation that strains the crystal by up to 1.9% and shifts atoms by up to 0.29 Å.", "Parallel spins gain 117 meV per Mn by a distortion that changes the crystal's symmetry, to which an opposed order led, and the comparison allows for that."]}}